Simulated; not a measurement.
{"layers_of": "SiF", "formula": "SiF", "series": "Only the coverage changes.", "face": "CoSi₂(110)", "about": "Part of a network of reactions for the thermal atomic layer deposition of CoSi2 on itself. The slab was cut from the crystal at rev-vdW-DF2's lattice (a = 5.349 Å), and is 7.6 Å thick, with its lowest 60% of atoms held and Co and Si outermost. In rev-vdW-DF2 its surface energy is 16% above that of the lowest face that was tried, (111), at chemical potentials midway between those of the film's equilibria with its two neighbouring solids. In rev-vdW-DF2's tests of this slab with Cl, CO and an adatom, a finer k-mesh than the energies' moved an energy of adsorption by up to 0.03 eV (1.8%), a wider cell (where the site was the same) by 0.02 eV (1.3%), and more held layers by 0.03 eV (1.8%), where the percentages are of those energies' mean size.", "method": "Plane-wave PAW DFT in our DFT code. rev-vdW-DF2 made the structures and vibrations, from starts that learned potentials proposed, and r²SCAN+rVV10, optB88-vdW and RPBE are single points on those structures. optB88-vdW is close kin to rev-vdW-DF2, so their agreement shows little. RPBE has no dispersion, so it binds large fragments too weakly, to the slab and to each other. A star marks what is adsorbed. Energies are electronic, with no zero-point energy unless they say so. PET-MAD ran with D3 dispersion. The slab is Co30Si60, with its lowest 54 atoms held, in a cell of 1.21 nm² by 25 Å, with a dipole correction. Its k-mesh is 2×2 shifted for structures and 3×3 shifted for energies, which are extrapolated from a Gaussian smearing of 0.2 eV. Each energy had a search for lower electronic states. rev-vdW-DF2's also tested for a magnet, and the other methods have spin only where it found one. Each layer is the lowest that was found with every copy whole and touching the slab, and with no atom of the slab over about 1.8 Å from its site. It has to repeat with the cell, so an order that doesn't fit is missed. Copies may not come within bonding distance, of about 1.25 single bonds, except by metal, Si or B atoms, or as bare P. Nothing here tests a layer against breaking up, or against a compound of the film.", "known_errors": ["Against 9 binding energies of H, O and small molecules on Ru, Rh and Ir, derived from measurements, the mean absolute error was 0.33 eV (29% of the mean size) in rev-vdW-DF2, 0.49 (43%) in r²SCAN+rVV10, 0.33 (29%) in optB88-vdW and 0.29 (25%) in RPBE. In rev-vdW-DF2, all of them were too strong. RPBE's error is mostly that of NH₃ and two alkanes, which it binds too weakly or not at all. In rev-vdW-DF2, 7 differences between them of over 0.2 eV (0.61 on average) were 25% off, and 100% had the right sign. So rev-vdW-DF2 missed our pass mark (0.2 eV and 25%, with differences under 50% off and 85% right in sign). Trends between faces are barely tested. No measured case had a halogen, a precursor or a large ligand, or was on Mo or a compound.", "Against the 7 densest layers seen in vacuum on Ru and Rh, the mean absolute error was 0.10 of a layer (17% of the mean size) in rev-vdW-DF2, 0.14 (23%) in r²SCAN+rVV10, 0.10 (17%) in optB88-vdW and 0.08 (14%) in RPBE. Ours end where one more molecule binds by under 30 kT, partly at assumed temperatures, and Cl's and Br's were 56% and 31% too dense in rev-vdW-DF2, though slow sticking may limit the measured ones. Against 2 measured falls of binding with coverage on Ru, the mean absolute error was 0.18 eV (41% of the mean size) in rev-vdW-DF2, 0.15 (34%) in r²SCAN+rVV10, 0.18 (40%) in optB88-vdW and 0.07 (16%) in RPBE. So rev-vdW-DF2 met our pass mark (20% in the layers, and 0.2 eV and 50% in the falls). No measured case was of a large ligand, or on Mo or a compound.", "For 42 random fragments and faces, a search twice as long from another seed differed by 0.010 eV a copy on average over 216 counts (4% of their mean change with coverage), and 0.24 at worst, where no atom of the slab had moved by over 0.8 Å. Where one had, it was 0.037 eV a copy on average over 69 counts (11% of their mean change with coverage), and 0.23 at worst.", "In 54 random cases with no spin in the narrower cells, VASP's r²SCAN+rVV10 gave the changes in a copy's mean energy with coverage within 0.011 eV of this program's on average (2.4% of their mean size), and 0.05 eV at worst."], "search": "At each count the learned potential PET-MAD began 64 to 128 relaxations, of ordered and random arrangements and of changes to the lowest. Another learned potential also ranked the lowest, with short anneals. DFT relaxed up to 4 of each count, and a lower one may exist.", "reaction": "HF(g) + SiH4(g) → SiF* + 2.5 H2(g)", "how_to_read": "A further copy's energy is the mean for those added since the row before. Structures have z from the clean slab's highest atom. Only the last listed copy vibrates, with everything else still, and it needn't be a typical one.", "clean_face_in_rev-vdW-DF2": {"sides_Å": [[11.35, 0.0], [-3.78, 10.7]], "repeats_of_its_smallest_cell": 6, "work_function_eV": 5.09, "highest_atoms_Å": "Co 0.63 6.24 -1.92; Co 5.67 8.02 -1.92; Co 1.89 2.67 -1.93; Co 6.94 4.46 -1.93; Co -0.63 9.81 -1.93; Co 8.20 0.89 -1.92; Si 1.27 8.47 -1.87; Si 6.31 10.26 -1.87; Si 2.53 4.91 -1.87; Si 7.57 6.69 -1.87; Si 3.79 1.34 -1.87; Si 8.84 3.12 -1.87; Si -1.27 7.58 -1.87; Si 3.77 9.36 -1.87; Si -0.01 4.01 -1.87; Si 5.03 5.79 -1.87; Si 1.25 0.44 -1.87; Si 6.29 2.23 -1.87; Co -2.52 7.13 0.00; Co 2.52 8.92 0.00; Co -1.26 3.57 0.00; Co 3.78 5.35 0.00; Co 0.00 0.00 0.00; Co 5.04 1.78 0.00; Si -0.63 5.80 -0.04; Si 4.41 7.58 -0.04; Si 0.64 2.23 -0.03; Si 5.68 4.01 -0.04; Si -1.88 9.37 -0.03; Si 6.94 0.45 -0.04; Si 1.89 6.68 -0.04; Si 6.93 8.47 -0.04; Si 3.15 3.12 -0.03; Si 8.19 4.90 -0.03; Si 0.62 10.25 -0.03; Si 9.45 1.33 -0.04"}, "layers": [{"copies": 1, "per_nm²": 0.8, "each_further_copy_eV": {"rev-vdW-DF2": -1.99, "r²SCAN+rVV10": -2.26, "optB88-vdW": -1.84, "RPBE": -1.65, "range": "0.61 eV, 32% of their mean size (0.42 eV without RPBE)", "signs": "agree"}, "in_rev-vdW-DF2": {"copies_by_their_bonds": {"Si to 2 Co and 4 Si": 1}, "bonds_to_the_slab_Å": {"Si–Co": "2.53", "Si–Si": "2.60"}, "mean_bader_charge_e": 0.07, "work_function_eV": 5.21, "largest_move_of_a_slab_atom_Å": 0.37, "the_last_copy's_wavenumbers_cm-1": "115 117 191 213 234 820", "structure_Å": "F 1.26 4.46 2.70; Si 1.26 4.46 1.09"}}, {"copies": 3, "per_nm²": 2.5, "each_further_copy_eV": {"rev-vdW-DF2": -1.86, "r²SCAN+rVV10": -1.96, "optB88-vdW": -1.82, "RPBE": -1.45, "range": "0.51 eV, 29% of their mean size (0.14 eV without RPBE)", "signs": "agree"}, "mean_of_all_copies_eV": {"rev-vdW-DF2": -1.9, "r²SCAN+rVV10": -2.06, "optB88-vdW": -1.83, "RPBE": -1.52}, "in_rev-vdW-DF2": {"copies_by_their_bonds": {"Si to 1 Co and 2 Si": 2, "Si to 2 Co and 4 Si": 1}, "bonds_to_the_slab_Å": {"Si–Co": "2.24 to 2.52", "Si–Si": "2.42 to 2.80"}, "to_the_nearest_other_copy_Å": "2.35 to 5.00", "contacts_of_bonding_length_between_copies": {"Si–Si": 1}, "mean_bader_charge_e": 0.09, "work_function_eV": 5.59, "largest_move_of_a_slab_atom_Å": 0.38, "the_last_copy_is_bonded": "Si to 2 Co and 4 Si", "the_last_copy's_wavenumbers_cm-1": "111 117 187 198 237 824", "structure_Å": "F 1.11 -0.09 3.18; Si 1.54 0.25 1.66; F 3.93 1.87 3.18; Si 3.50 1.54 1.66; F 6.30 6.24 2.70; Si 6.30 6.24 1.08"}}, {"copies": 6, "per_nm²": 4.9, "each_further_copy_eV": {"rev-vdW-DF2": -1.82, "r²SCAN+rVV10": -1.97, "optB88-vdW": -1.74, "RPBE": -1.37, "range": "0.60 eV, 35% of their mean size (0.23 eV without RPBE)", "signs": "agree"}, "mean_of_all_copies_eV": {"rev-vdW-DF2": -1.86, "r²SCAN+rVV10": -2.02, "optB88-vdW": -1.78, "RPBE": -1.44}, "in_rev-vdW-DF2": {"copies_by_their_bonds": {"Si to 1 Co and 2 Si": 4, "Si to 2 Co and 4 Si": 2}, "bonds_to_the_slab_Å": {"Si–Co": "2.24 to 2.59", "Si–Si": "2.45 to 2.64"}, "to_the_nearest_other_copy_Å": "2.39 to 3.67", "contacts_of_bonding_length_between_copies": {"Si–Si": 2}, "mean_bader_charge_e": 0.09, "work_function_eV": 6.02, "largest_move_of_a_slab_atom_Å": 0.36, "the_last_copy_is_bonded": "Si to 2 Co and 4 Si", "the_last_copy's_wavenumbers_cm-1": "107 116 194 216 221 840", "structure_Å": "F 3.52 9.39 3.16; Si 3.97 9.50 1.61; F 1.24 4.49 2.75; Si 1.25 4.57 1.14; F 7.82 6.66 3.16; Si 7.38 6.55 1.62; F 6.61 10.53 3.17; Si 6.20 10.35 1.62; F 4.74 5.52 3.17; Si 5.15 5.69 1.62; F 2.54 0.86 2.75; Si 2.53 0.78 1.14"}}, {"copies": 9, "per_nm²": 7.4, "each_further_copy_eV": {"rev-vdW-DF2": -1.86, "r²SCAN+rVV10": -2.1, "optB88-vdW": -1.78, "RPBE": -1.39, "range": "0.71 eV, 40% of their mean size (0.32 eV without RPBE)", "signs": "agree"}, "mean_of_all_copies_eV": {"rev-vdW-DF2": -1.86, "r²SCAN+rVV10": -2.05, "optB88-vdW": -1.78, "RPBE": -1.43}, "in_rev-vdW-DF2": {"copies_by_their_bonds": {"Si to 1 Co and 2 Si": 6, "Si to 2 Co and 4 Si": 3}, "bonds_to_the_slab_Å": {"Si–Co": "2.31 to 2.64", "Si–Si": "2.47 to 2.58"}, "to_the_nearest_other_copy_Å": "2.42 to 3.74", "contacts_of_bonding_length_between_copies": {"Si–Si": 3}, "mean_bader_charge_e": 0.07, "work_function_eV": 6.28, "largest_move_of_a_slab_atom_Å": 0.29, "the_last_copy_is_bonded": "Si to 2 Co and 4 Si", "the_last_copy's_wavenumbers_cm-1": "104 108 199 199 246 852", "structure_Å": "F 5.04 9.81 2.77; Si 5.04 9.81 1.17; F 2.79 5.00 3.18; Si 2.40 4.86 1.62; F -1.54 7.49 3.18; Si -1.14 7.62 1.62; F -0.27 3.93 3.18; Si 0.12 4.06 1.62; F 1.53 8.57 3.18; Si 1.14 8.43 1.62; F 4.05 1.44 3.18; Si 3.66 1.30 1.62; F 0.99 0.35 3.18; Si 1.38 0.49 1.62; F 7.56 2.67 2.77; Si 7.57 2.68 1.17; F 6.30 6.24 2.78; Si 6.30 6.24 1.17"}}, {"copies": 12, "per_nm²": 9.9, "each_further_copy_eV": {"rev-vdW-DF2": -1.65, "r²SCAN+rVV10": -1.76, "optB88-vdW": -1.66, "RPBE": -0.9, "range": "0.86 eV, 58% of their mean size (0.11 eV without RPBE)", "signs": "agree"}, "mean_of_all_copies_eV": {"rev-vdW-DF2": -1.81, "r²SCAN+rVV10": -1.97, "optB88-vdW": -1.75, "RPBE": -1.3}, "in_rev-vdW-DF2": {"copies_by_their_bonds": {"Si to 1 Co and 2 Si": 12}, "bonds_to_the_slab_Å": {"Si–Co": "2.23", "Si–Si": "2.41 to 2.79"}, "to_the_nearest_other_copy_Å": "2.34", "contacts_of_bonding_length_between_copies": {"Si–Si": 6}, "mean_bader_charge_e": 0.16, "work_function_eV": 6.24, "largest_move_of_a_slab_atom_Å": 0.14, "the_last_copy's_wavenumbers_cm-1": "89 162 201 238 401 831", "structure_Å": "F 0.84 1.12 3.21; Si 1.35 0.80 1.71; F 4.62 6.48 3.21; Si 5.14 6.16 1.72; F 9.25 2.43 3.21; Si 8.73 2.76 1.72; F 1.68 7.79 3.21; Si 1.17 8.11 1.71; F 6.73 9.56 3.21; Si 6.21 9.89 1.72; F 2.94 4.23 3.21; Si 2.43 4.55 1.71; F 5.88 2.92 3.21; Si 6.40 2.59 1.72; F -1.68 8.25 3.21; Si -1.17 7.94 1.71; F -0.42 4.69 3.21; Si 0.09 4.37 1.71; F 7.14 -0.65 3.21; Si 7.66 -0.97 1.72; F 0.42 11.36 3.21; Si -0.09 11.68 1.71; F 7.99 6.00 3.21; Si 7.47 6.32 1.72"}}, {"copies": 13, "per_nm²": 10.7, "each_further_copy_eV": {"rev-vdW-DF2": -0.35, "r²SCAN+rVV10": -0.62, "optB88-vdW": -0.26, "RPBE": 0.43, "range": "1.05 eV, 253% of their mean size (0.36 eV without RPBE)", "signs": "differ, but only by RPBE's"}, "mean_of_all_copies_eV": {"rev-vdW-DF2": -1.7, "r²SCAN+rVV10": -1.87, "optB88-vdW": -1.64, "RPBE": -1.16}, "in_rev-vdW-DF2": {"copies_by_their_bonds": {"Si to 1 Co and 2 Si": 12, "Si to 1 Si": 1}, "bonds_to_the_slab_Å": {"Si–Co": "2.20 to 2.26", "Si–Si": "2.38 to 2.92"}, "to_the_nearest_other_copy_Å": "2.29 to 2.37", "contacts_of_bonding_length_between_copies": {"Si–Si": 8}, "mean_bader_charge_e": 0.15, "work_function_eV": 6.27, "largest_move_of_a_slab_atom_Å": 0.18, "the_last_copy_is_bonded": "Si to 1 Si", "the_last_copy's_wavenumbers_cm-1": "70 130 168 185 422 781", "structure_Å": "F 8.65 4.17 3.15; Si 8.40 3.48 1.71; F 6.78 9.51 3.19; Si 6.20 9.75 1.71; F 5.56 3.20 3.18; Si 6.28 2.44 1.95; F 3.85 8.10 3.15; Si 3.92 9.17 1.93; F 0.97 0.79 3.24; Si 1.34 0.68 1.68; F -0.06 3.48 3.24; Si 0.19 3.84 1.70; F 4.01 0.99 3.23; Si 3.63 1.10 1.66; F 1.24 9.02 3.25; Si 1.00 8.65 1.70; F 7.73 6.98 3.23; Si 7.41 6.74 1.67; F 5.02 5.72 3.27; Si 5.28 5.84 1.70; F -1.01 6.74 3.16; Si -0.90 7.34 1.66; F 2.44 5.29 3.23; Si 2.24 4.95 1.67; F 8.85 1.14 3.53; Si 7.60 0.67 2.58"}}, {"copies": 15, "per_nm²": 12.4, "each_further_copy_eV": {"rev-vdW-DF2": -0.1, "r²SCAN+rVV10": 0.09, "optB88-vdW": -0.16, "RPBE": 0.53, "range": "0.69 eV, 314% of their mean size (0.25 eV without RPBE)", "signs": "differ"}, "mean_of_all_copies_eV": {"rev-vdW-DF2": -1.48, "r²SCAN+rVV10": -1.61, "optB88-vdW": -1.44, "RPBE": -0.94}, "in_rev-vdW-DF2": {"copies_by_their_bonds": {"Si to 1 Co and 2 Si": 8, "Si to 1 Co and 1 Si": 4, "no bond to the slab": 3}, "bonds_to_the_slab_Å": {"Si–Co": "2.21 to 2.29", "Si–Si": "2.30 to 2.84"}, "to_the_nearest_other_copy_Å": "2.31 to 2.44", "contacts_of_bonding_length_between_copies": {"Si–Si": 16}, "mean_bader_charge_e": 0.11, "work_function_eV": 6.73, "largest_move_of_a_slab_atom_Å": 0.26, "the_last_copy_is_bonded": "Si to 1 Co and 1 Si", "the_last_copy's_wavenumbers_cm-1": "144 185 198 323 351 739", "structure_Å": "F 1.17 0.50 3.24; Si 1.36 0.55 1.65; F 1.35 8.43 3.24; Si 1.16 8.37 1.65; F 4.12 0.34 3.08; Si 3.65 0.81 1.59; F 9.40 3.07 3.49; Si 8.71 2.88 2.02; F 6.94 4.45 4.46; Si 6.94 4.45 2.85; F 3.85 8.53 3.15; Si 3.88 9.62 1.91; F 6.36 7.89 4.49; Si 6.65 7.84 2.91; F 9.68 5.92 3.16; Si 8.32 6.29 2.30; F -1.61 8.58 3.08; Si -1.13 8.10 1.59; F 6.24 11.08 3.15; Si 6.21 9.99 1.91; F 7.51 1.03 4.49; Si 7.22 1.07 2.91; F 0.47 3.26 3.19; Si 0.33 3.78 1.67; F 4.48 5.84 3.49; Si 5.16 6.03 2.02; F 2.06 5.67 3.19; Si 2.20 5.14 1.67; F 4.19 3.00 3.16; Si 5.55 2.63 2.30"}}], "denser_layers": "With 16 copies PET-MAD's relaxations left no such layer: a copy broke up (21 starts); a copy rose out of contact with the slab (10 starts); one of the slab's atoms left its site (1 start). DFT didn't try that count. So the last row is where the search ended, and a real layer may saturate before or after it.", "lower_structures": ["In rev-vdW-DF2, with 15 in the cell, a start in which a copy broke up ended 1.26 eV a cell lower, so that layer is at best metastable."], "whether_the_methods_agree_on_further_copies": {"margin_eV": 0.05, "on_each_member's_sign": {"agree": 5, "disagree": 2}, "on_each_pair's_order": {"agree": 17, "disagree": 1, "too_close_to_tell": 3}}, "run_times": ["a search for a fragment's layers with the learned potential PET-MAD (126 atoms): 3,884 s on 16 vCPUs (AMD EPYC).", "anneals by molecular dynamics, and relaxations with a learned potential, and not DFT, 7 runs (92 to 120 atoms): 102 to 167 s each on one shared H100.", "relaxations with a learned potential, and not DFT, 7 runs (92 to 120 atoms): 1 to 3 s each on one shared H100.", "rev-vdW-DF2 relaxation of a slab in our DFT code, 28 runs (90 to 120 atoms): 25 to 1,270 s each on 16 vCPUs (AMD EPYC, Intel Xeon).", "rev-vdW-DF2 single point on a slab in our DFT code, with a search for lower electronic states, 9 runs (90 to 120 atoms): 59 to 843 s each on 16 vCPUs (AMD EPYC, Intel Xeon).", "r²SCAN+rVV10 single point on a slab in our DFT code, with a search for lower electronic states, 8 runs (90 to 120 atoms): 127 to 297 s each on 16 vCPUs (AMD EPYC, Intel Xeon).", "optB88-vdW single point on a slab in our DFT code, with a search for lower electronic states, 8 runs (90 to 120 atoms): 65 to 154 s each on 16 vCPUs (AMD EPYC, Intel Xeon).", "RPBE single point on a slab in our DFT code, with a search for lower electronic states, 8 runs (90 to 120 atoms): 35 to 137 s each on 16 vCPUs (AMD EPYC, Intel Xeon).", "rev-vdW-DF2 force constants of an adsorbate by finite differences in our DFT code, 7 runs (92 to 120 atoms): 157 to 522 s each on 16 vCPUs (AMD EPYC, Intel Xeon)."]}